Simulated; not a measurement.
{"formula": "Sc2Ti2Ge2N", "space_group": "I4/mmm", "property": "orbital make-up of the electronic states", "method": {"name": "r²SCAN, with Löwdin's projections of the states", "program": "our DFT code", "known_error": "In our tests on 61 crystals, our DFT code and VASP agreed within 0.05 eV on a centre and 1 point on a share nine times in ten, but another choice of orbitals often changes a share by 10 to 60% of itself, and typically moves a centre by 0.1 eV, or by 0.3 for an early metal's d and 0.7 for a metal's p."}, "notes": ["Our DFT code projects the states on free atoms' orbitals, made orthogonal by Löwdin's method, and our own script averages over energy, so counts and shares are approximate.", "A shell's centre is the mean energy of the middle 80% of its filled states, over all its element's atoms, and its marks are the means around their 10% and 90% points. Its count includes its share of the bonds, so a formally empty shell has one too.", "What a shell has below the lowest energy that is counted, as in the 2s bands of N, O and F, is left out, so its count can be short.", "Energies are from the Fermi level, and states are counted down to −12 eV, or −17 for Ge 4s. A shell may have gaps between its marks, so its centre is a mean and needn't be a level. Weight in a distant band can pull a mark far out, and the centre too.", "Densities of states are of both spins, and are converged to about 5%, except beside narrow peaks and in dips. Those at the Fermi level are averaged over about 0.1 eV, so beside a steep edge they take in its tail.", "The rest of the states lies in shells that aren't named, such as most elements' outer s, or in no orbital, as between the atoms. Most metals' empty p shells aren't projected on, so their neighbours' counts and shares take in part of that weight.", "The d shell of Sc is wide enough to take in part of the neighbours' states, so its weight in the filled states and at the Fermi level can be too high."], "caution": "The crystal's structure or ground state is in some doubt; see the notes after the results.", "structure": {"cell": {"a": 4.027, "c": 14.195}, "sites": [["Sc", "4e", 0, 0, 0.1632], ["Ti", "4c", 0, 0.5, 0], ["Ge", "4e", 0, 0, 0.3629], ["N", "2a", 0, 0, 0]], "relaxed_in": "r²SCAN", "starting_structure": "a calculated one from the Alexandria database"}, "values": {"filled_shells": {"Sc 3d": {"electrons_per_atom": 1.8, "centre_eV": -2.12, "lower_mark_eV": -6.4, "upper_mark_eV": -0.1}, "Ti 3d": {"electrons_per_atom": 2.8, "centre_eV": -2.47, "lower_mark_eV": -6.3, "upper_mark_eV": -0.2}, "Ge 4s": {"electrons_per_atom": 1.4, "centre_eV": -9.03, "lower_mark_eV": -9.7, "upper_mark_eV": -7.0}, "Ge 4p": {"electrons_per_atom": 3.3, "centre_eV": -2.72, "lower_mark_eV": -4.4, "upper_mark_eV": -1.6}, "N 2p": {"electrons_per_atom": 4.1, "centre_eV": -5.34, "lower_mark_eV": -6.4, "upper_mark_eV": -3.8}}, "states_at_the_fermi_level_per_eV_per_atom": 0.74, "mean_states_per_eV_per_atom_in_ranges_from_the_fermi_level": {"−1.5 to 0 eV": 0.35, "−0.3 to 0 eV": 0.71, "0 to 0.3 eV": 0.69, "0 to 1.5 eV": 0.73}, "shares_at_the_fermi_level_percent": {"Sc 3d": 48, "Ti 3d": 39, "Ge 4p": 7, "N 2p": 1, "the rest": 4}, "states_at_the_fermi_level_per_eV_per_atom_of_its_element": {"Sc 3d": 1.24, "Ti 3d": 1.01, "Ge 4s": 0.005, "Ge 4p": 0.18, "N 2p": 0.074}}, "ground_state": {"method": "r²SCAN", "program": "our DFT code", "energy_above_hull_meV_per_atom": 30, "magnetic_order": "antiferromagnetic"}, "notes_on_the_results": {"notes": ["Within 1.5 eV of the Fermi level the density of states, per eV and atom and averaged over about 0.1 eV, is highest (0.81) at +0.55 eV. Within 1.5 eV of the Fermi level it is lowest (0.071) at −0.90 eV.", "The remaining notes are on the crystal's structure and ground state.", "Only some starts reach its moments, and DFT often gives such a metal moments that the real one lacks, so this one's may not be real."]}, "run_times": {"this_property": ["Our DFT code, r²SCAN single point with density of states (14 atoms, 405 k-points, 2,601-point k-mesh for the density of states, spin-polarised): 5.3 min on 16 vCPUs (AMD EPYC)."]}}